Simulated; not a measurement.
{"formula": "AgMnCl5", "space_group": "Cc", "property": "band gap", "method": {"name": "HSE06, without phonons or spin–orbit coupling", "program": "dft", "known_error": "In our tests on 44 magnetic insulators of 3d metals, HSE06 missed the measured gap, mostly an edge of absorption, by 0.7 eV on average, and was usually too wide."}, "notes": ["HSE06's band edges were sought on its k-mesh, at points where the ground state's bands lie at or near their edges, and where its own levels pointed to a narrower gap. So a place that symmetry doesn't fix is usually taken from those bands, and is only rough.", "HSE06 can hold up moments and open a false gap in a compound that is really a metal, as many with one d electron or a mixed valence are.", "Coordinates of k are in the reciprocal axes of the conventional cell.", "The remaining notes are on the crystal's structure and ground state.", "r²SCAN+U+rVV10 can choose the wrong magnetic order, or give one to a crystal that really has none."], "caution": "The crystal's structure or ground state is in some doubt; see the notes after the results.", "values": {"band_gap_eV": 1.43, "gap_type": "indirect", "valence_top_at": "zone-boundary point k = (0.5, 0.5, 0)", "conduction_bottom_at": "zone-boundary point k = (0, 0, 0.5)", "least_direct_gap_eV": 1.54, "least_direct_gap_at": "near k = (0.15, 0.15, 0.32)", "sizes_of_the_largest_moments_within_atomic_spheres_μB": {"Mn": 3.69, "Ag": 0.4, "Cl": 0.17}}, "structure": {"cell": {"a": 9.43, "b": 7.898, "c": 9.382, "beta": 110.25}, "sites": [["Ag", "4a", 0, 0.0393, 0], ["Mn", "4a", 0.2267, 0.2484, 0.7617], ["Cl", "4a", 0.088, 0.3094, 0.9148], ["Cl", "4a", 0.1793, 0.0392, 0.2657], ["Cl", "4a", 0.2819, 0.4663, 0.263], ["Cl", "4a", 0.368, 0.1915, 0.6192], ["Cl", "4a", 0.4755, 0.2319, 0.0233]], "relaxed_in": "r²SCAN+U+rVV10 (U = 1.7 eV on Mn)", "starting_structure": "a calculated one from the Alexandria database"}, "ground_state": {"method": "r²SCAN+U+rVV10", "program": "dft", "energy_above_hull_meV_per_atom": 37, "band_gap_eV": 0.48, "magnetic_order": "antiferromagnetic"}, "notes_on_the_results": {"notes": ["The remaining notes are on the crystal's structure and ground state.", "The crystal's relaxation moved far from the starting structure.", "The crystal's relaxation began in space group C2/c with 14 atoms in the primitive cell, and didn't keep that symmetry."]}, "run_times": {"this_property": ["HSE06 single point with band energies (14 atoms, 30 k-points, bands at 7 k-points, spin-polarised): 86 s on 16 vCPUs (Intel Xeon)."]}}